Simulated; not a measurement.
{"formula": "ThOTe", "space_group": "P4/nmm", "property": "the gap and the moments in a hybrid functional", "method": {"name": "a hybrid functional, starting from the crystal as relaxed in r²SCAN", "program": "dft", "settings": {"hybrid": "r2SCAN0"}, "run_in": "r²SCAN0", "as_run": ["The DFT code calculated the crystal as relaxed in r²SCAN, with no atom moved, in r²SCAN0, which has 25% exact exchange at every range, with the rest of exchange and correlation from r²SCAN."], "in_general": "Bands and any moments are made self-consistent in the hybrid from the ground state's magnetic order, with atoms held and without spin–orbit coupling. The less a crystal screens, the more exact exchange it needs. In our tests against 125 nonmagnetic solids' measured gaps, HSE06 was mostly nearer where PBE0 gave under 5 eV, which averaged 0.5 too wide. PBE0 was nearer above. Beyond 6.5 eV both fell short. The DFT code gives the levels and the moments, and our own scripts find the band edges among them.", "caveats": ["Spin–orbit coupling, which is left out, may narrow this gap. In our tests on 257 tellurides, pooled over methods from PBE and r²SCAN to hybrids and G₀W₀, it took 0.2 eV off the gap in the median, and up to 0.6."]}, "notes": ["The DFT code calculated the crystal as relaxed in r²SCAN, with no atom moved, in r²SCAN0, which has 25% exact exchange at every range, with the rest of exchange and correlation from r²SCAN."], "structure": {"origin_choice": 2, "cell": {"a": 4.041, "c": 8.969}, "sites": [["Th", "2c", 0.25, 0.25, 0.1466], ["O", "2a", 0.75, 0.25, 0], ["Te", "2c", 0.25, 0.25, 0.6724]], "relaxed_in": "r²SCAN", "starting_structure": "a measured one from the Crystallography Open Database"}, "values": {"band_gap_by_r²SCAN0_in_eV": 2.35}, "notes_on_the_results": {"notes": ["Band gap (r²SCAN0): 2.35 eV, direct, at Γ. Spin–orbit coupling, which is left out, may narrow this gap. In our tests on 257 tellurides, pooled over methods from PBE and r²SCAN to hybrids and G₀W₀, it took 0.2 eV off the gap in the median, and up to 0.6. r²SCAN's own gap is 1.10 eV, and direct."]}, "run_times": {"this_calculation": ["r²SCAN0 single point with band energies (6 atoms, 147 k-points, bands at 1 k-point): 52 s on 16 vCPUs (Intel Xeon)."]}}